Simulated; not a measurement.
{"series": "Adatoms on two layers of pseudomorphic Co on Cu(111)", "what_changes": "the adatom", "about": "These values are gathered from the members' own records, and the series may have further members that aren't given here. A pair of members is compared in the methods that have both. The methods disagree on it if two put it in opposite orders, each by more than any stated margin, and it's otherwise too close to tell if one is within that margin. Signs are counted likewise. A percentage is null where the mean size is within the margin. Agreement between methods doesn't show that they're right.", "quantities": [{"quantity": "barrier for hopping, in the easiest direction, in eV", "methods_and_checks": ["Plane-wave PAW in the DFT code. Sites and paths were searched on a learned potential that was corrected to each member's first method, and were converged in every semilocal one, while any hybrid's values are single points. A barrier for hopping is the highest saddle on the lowest route that was found from the adatom's lowest site to a copy of it, less that site's energy. On flat faces, mostly of metals, r²SCAN+rVV10's barriers have a median error of 26% against 87 measurements, which misses our mark of 20%. No strained, capped, alloyed or partly covered metal was among them."], "members": [{"member": "Co", "PBEsol": 0.163, "r²SCAN+rVV10": 0.071, "RPBE": 0.1}, {"member": "Cu", "PBEsol": 0.089, "r²SCAN+rVV10": 0.074, "RPBE": 0.076}, {"member": "Mo", "PBEsol": 0.423, "r²SCAN+rVV10": 0.259, "RPBE": 0.363}, {"member": "Ru", "PBEsol": 0.119, "r²SCAN+rVV10": 0.047, "RPBE": 0.072}], "agreement": {"margin": 0.02, "all methods": {"on_each_member's_sign": {"agree": 4, "disagree": 0}, "on_each_pair's_order": {"agree": 4, "disagree": 1, "too_close_to_tell": 1}}, "r²SCAN+rVV10 against PBEsol": {"on_each_member's_sign": {"agree": 4, "disagree": 0}, "on_each_pair's_order": {"agree": 4, "disagree": 1, "too_close_to_tell": 1}, "mean_difference": -0.0857, "mean_absolute_difference_as_percent_of_the_mean_size": 43.2, "mean_absolute_difference_in_changes_between_members_as_percent_of_their_mean_size": 44.6}, "RPBE against PBEsol": {"on_each_member's_sign": {"agree": 4, "disagree": 0}, "on_each_pair's_order": {"agree": 5, "disagree": 0, "too_close_to_tell": 1}, "mean_difference": -0.0457, "mean_absolute_difference_as_percent_of_the_mean_size": 23.0, "mean_absolute_difference_in_changes_between_members_as_percent_of_their_mean_size": 15.6}}}, {"quantity": "adsorption energy, in eV", "methods_and_checks": ["Plane-wave PAW in the DFT code. Sites and paths were searched on a learned potential that was corrected to each member's first method, and were converged in every semilocal one, while any hybrid's values are single points. An adsorption energy is from the clean slab and the free atom, and is negative where the atom binds. Against 26 measured adsorption energies of metal atoms, nearly all on metals, r²SCAN+rVV10's median error is 26% (0.53 eV; always guessing the measured median gives 15%), and it binds too strongly in 21. That misses our mark of 10%."], "members": [{"member": "Co", "PBEsol": -4.599, "r²SCAN+rVV10": -4.015, "RPBE": -3.425}, {"member": "Cu", "PBEsol": -3.367, "r²SCAN+rVV10": -3.364, "RPBE": -2.555}, {"member": "Mo", "PBEsol": -5.034, "r²SCAN+rVV10": -3.348, "RPBE": -3.522}, {"member": "Ru", "PBEsol": -5.545, "r²SCAN+rVV10": -5.029, "RPBE": -4.241}], "agreement": {"margin": 0.02, "all methods": {"on_each_member's_sign": {"agree": 4, "disagree": 0}, "on_each_pair's_order": {"agree": 4, "disagree": 1, "too_close_to_tell": 1}}, "r²SCAN+rVV10 against PBEsol": {"on_each_member's_sign": {"agree": 4, "disagree": 0}, "on_each_pair's_order": {"agree": 4, "disagree": 1, "too_close_to_tell": 1}, "mean_difference": 0.697, "mean_absolute_difference_as_percent_of_the_mean_size": 15.0, "mean_absolute_difference_in_changes_between_members_as_percent_of_their_mean_size": 73.4}, "RPBE against PBEsol": {"on_each_member's_sign": {"agree": 4, "disagree": 0}, "on_each_pair's_order": {"agree": 6, "disagree": 0}, "mean_difference": 1.2, "mean_absolute_difference_as_percent_of_the_mean_size": 25.9, "mean_absolute_difference_in_changes_between_members_as_percent_of_their_mean_size": 32.0}}}]}